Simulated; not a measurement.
{"material": "amorphous Y₂O₃ on SiGe", "family": "amorphous insulators on silicon, germanium and other cubic channels", "design": {"channel": "SiGe", "host": "Y", "guest": null, "share": 0.3, "nitrogen": 0}, "what": "one periodic stack of amorphous Y₂O₃ and SiGe(001), with two interfaces", "formula": "Y46Ge44O85Si44", "method": "A stack is periodic, with two abrupt interfaces on SiGe(001), and has no native oxide, interlayer, hydrogen or fixed charge. The insulator has just enough extra anions to take the electrons of the faces' cut bonds. The channel is an unstrained, ordered cell of eight atoms, and not a random alloy. The insulator was melted and quenched between the faces by the learned potential PET-MAD, with every mass set to 25 u, under restraints that keep the channel whole, its back bonds free of anions, the anions apart and the film unpolarised. Then r²SCAN relaxed it for up to about eight steps at one k-point, with the channel's inner planes held, and lined up the two sides by the potentials at their atoms. The insulator's edges are medians over 6 cells of the glass alone, which PET-MAD quenched and r²SCAN relaxed. They are from PBE0 with 1/ε∞ of exact exchange, in one snapshot of PET-MAD's zero-point and 300 K vibrations. The channel's edges are HSE06's at r²SCAN's lattice, with the valence edge raised as spin–orbit coupling raises r²SCAN's. The code is our DFT code, but for the channel's lattice and spin–orbit shift and the glass's ε∞, which are VASP's.", "check_against_measurements": {"summary": "This method failed its check, against internal photoemission from one group on 12 channels and photoemission from seven groups on silicon. Between channels, a change in the insulator's conduction edge over the channel's valence edge was 0.68 eV off (root mean square), where 0.5 was allowed and predicting no change gives 0.70. A change of insulator was 0.69 eV off for electrons, against 0.64, and 0.87 for holes, against 0.92. Without silica, both were about twice as far off as predicting no change. Against internal photoemission, the conduction edges of insulators other than silica lay 0.5 eV too low on silicon, on average, and 0.5 eV too high on germanium. Barriers for holes were 0.7 eV too high on average, and Al₂O₃'s and HfO₂'s on silicon 0.9 to 2.3 eV too high. Nine of the alloy channels weren't compared, SiGe among them. The channel's gap, which the barrier for electrons subtracts, is unchecked, as are the density, the permittivity and the bonds.", "properties": {}}, "caveats": ["The potential feels no long-range field, and it sets where the ions near the interface end up, and so the interface's dipole. Melting eight pairs again in r²SCAN moved their mean barriers by up to 0.7 eV, and the standard errors leave that out.", "A stack has a gap if r²SCAN gives it over 0.3 eV at its one k-point. The others are averaged in, and the mean is unsound if they are the majority.", "By our own rule, a cell is partly crystallised if its cations' strongest Bragg peak is over half a perfect crystal's. Glassy ones have 0.15 to 0.4 of it, and some lie between.", "The hybrid's gaps of these glasses can miss those of real films by about 2 eV either way. Silica's is 9.9 eV against a measured 8.9 (Afanas'ev and Stesmans, 2000)."], "this_stack": {"electron_barrier_ev": 2.375, "hole_barrier_ev": 2.207, "r2scan_gap_at_one_k_point_ev": 0.699}, "mean_of_all_stacks": {"electron_barrier_ev": 1.813, "hole_barrier_ev": 2.77, "percent_with_a_gap": 100.0}, "partly_crystallised": false, "strongest_bragg_peak_of_the_cations": 0.403, "mean_atom_of_the_channel_faces": {"bonds_to_insulator_anions": 1.938, "bonds_to_insulator_cations": 0.0, "bonds_along_the_face": 0.0, "share_with_under_four_bonds": 0.062}, "largest_force_left_ev_angstrom": 0.086, "quench_ps": 13.8, "structure_from_learned_potential": {"lattice_angstrom": [[11.106, 0.0, 0.0], [0.0, 11.106, 0.0], [0.0, 0.0, 32.261]], "sites_fractional": [["Si", 0.9796, 0.9688, 0.4349], ["Ge", 0.2734, 0.2678, 0.4295], ["Si", 0.0291, 0.5248, 0.4333], ["Ge", 0.2381, 0.7429, 0.4303], ["Si", 0.5388, 0.0221, 0.4376], ["Ge", 0.7368, 0.2418, 0.4265], ["Si", 0.489, 0.4684, 0.4284], ["Ge", 0.7664, 0.7552, 0.4257], ["Si", 0.1276, 0.3818, 0.3888], ["Ge", 0.3912, 0.1184, 0.3913], ["Si", 0.1192, 0.8765, 0.3881], ["Ge", 0.3842, 0.6226, 0.3899], ["Si", 0.6172, 0.3689, 0.3828], ["Ge", 0.8886, 0.1218, 0.3901], ["Si", 0.62, 0.8782, 0.3894], ["Ge", 0.8875, 0.6168, 0.386], ["Si", 0.007, 0.2516, 0.3462], ["Ge", 0.2491, 0.0029, 0.3469], ["Si", 0.0043, 0.7502, 0.3437], ["Ge", 0.2505, 0.5048, 0.3448], ["Si", 0.4983, 0.243, 0.3428], ["Ge", 0.7497, 0.0022, 0.3459], ["Si", 0.5034, 0.7502, 0.3459], ["Ge", 0.7477, 0.4999, 0.3442], ["Si", 0.1223, 0.125, 0.3012], ["Ge", 0.3778, 0.375, 0.3012], ["Si", 0.1223, 0.625, 0.3012], ["Ge", 0.3778, 0.875, 0.3012], ["Si", 0.6223, 0.125, 0.3012], ["Ge", 0.8778, 0.375, 0.3012], ["Si", 0.6223, 0.625, 0.3012], ["Ge", 0.8778, 0.875, 0.3012], ["Si", 0.0027, 0.0, 0.2582], ["Ge", 0.2472, 0.25, 0.2582], ["Si", 0.0027, 0.5, 0.2582], ["Ge", 0.2472, 0.75, 0.2582], ["Si", 0.5027, 0.0, 0.2582], ["Ge", 0.7472, 0.25, 0.2582], ["Si", 0.5027, 0.5, 0.2582], ["Ge", 0.7472, 0.75, 0.2582], ["Si", 0.1223, 0.375, 0.2152], ["Ge", 0.3778, 0.125, 0.2152], ["Si", 0.1223, 0.875, 0.2152], ["Ge", 0.3778, 0.625, 0.2152], ["Si", 0.6223, 0.375, 0.2152], ["Ge", 0.8778, 0.125, 0.2152], ["Si", 0.6223, 0.875, 0.2152], ["Ge", 0.8778, 0.625, 0.2152], ["Si", 0.0027, 0.25, 0.1721], ["Ge", 0.2472, 0.0, 0.1721], ["Si", 0.0027, 0.75, 0.1721], ["Ge", 0.2472, 0.5, 0.1721], ["Si", 0.5027, 0.25, 0.1721], ["Ge", 0.7472, 0.0, 0.1721], ["Si", 0.5027, 0.75, 0.1721], ["Ge", 0.7472, 0.5, 0.1721], ["Si", 0.1223, 0.125, 0.1291], ["Ge", 0.3778, 0.375, 0.1291], ["Si", 0.1223, 0.625, 0.1291], ["Ge", 0.3778, 0.875, 0.1291], ["Si", 0.6223, 0.125, 0.1291], ["Ge", 0.8778, 0.375, 0.1291], ["Si", 0.6223, 0.625, 0.1291], ["Ge", 0.8778, 0.875, 0.1291], ["Si", 0.9992, 0.0034, 0.0848], ["Ge", 0.2468, 0.2528, 0.0862], ["Si", 0.9995, 0.4995, 0.0849], ["Ge", 0.2465, 0.7498, 0.0862], ["Si", 0.4962, 0.0075, 0.0894], ["Ge", 0.7514, 0.2547, 0.0834], ["Si", 0.504, 0.5024, 0.083], ["Ge", 0.7429, 0.7512, 0.0847], ["Si", 0.1177, 0.3667, 0.0418], ["Ge", 0.3885, 0.1381, 0.0448], ["Si", 0.1133, 0.8687, 0.0436], ["Ge", 0.3861, 0.6432, 0.0406], ["Si", 0.632, 0.3832, 0.0381], ["Ge", 0.8951, 0.1403, 0.0383], ["Si", 0.6052, 0.8831, 0.047], ["Ge", 0.8745, 0.6248, 0.0411], ["Si", 0.0556, 0.2211, 0.9872], ["Ge", 0.2502, 0.0037, 0.0105], ["Si", 0.0169, 0.7264, 0.9967], ["Ge", 0.2354, 0.5174, 0.007], ["Si", 0.5373, 0.2281, 0.9978], ["Ge", 0.7367, 0.0153, 0.0101], ["Si", 0.465, 0.8077, 0.9954], ["Ge", 0.7873, 0.4793, 0.9917], ["O", 0.4216, 0.6606, 0.6721], ["O", 0.5895, 0.0743, 0.836], ["O", 0.3855, 0.3798, 0.45], ["O", 0.539, 0.6143, 0.7536], ["Y", 0.0838, 0.4986, 0.9197], ["O", 0.6176, 0.0309, 0.6716], ["O", 0.66, 0.9517, 0.9042], ["O", 0.2459, 0.5152, 0.522], ["O", 0.7646, 0.5044, 0.728], ["O", 0.6655, 0.6671, 0.6466], ["O", 0.806, 0.9177, 0.9766], ["Y", 0.8435, 0.7564, 0.6716], ["Y", 0.3158, 0.0092, 0.7297], ["O", 0.4465, 0.857, 0.7356], ["Y", 0.9874, 0.602, 0.594], ["O", 0.5694, 0.8653, 0.5929], ["Y", 0.522, 0.8409, 0.6699], ["Y", 0.6023, 0.3321, 0.5935], ["O", 0.9332, 0.5652, 0.6584], ["Y", 0.3768, 0.3759, 0.9095], ["O", 0.4302, 0.4029, 0.6901], ["Y", 0.2248, 0.751, 0.8314], ["O", 0.0249, 0.524, 0.7922], ["O", 0.3384, 0.9372, 0.6578], ["Y", 0.4936, 0.9131, 0.8027], ["O", 0.1536, 0.1099, 0.9803], ["O", 0.6316, 0.1208, 0.9828], ["O", 0.0361, 0.7567, 0.5486], ["O", 0.2097, 0.3302, 0.6412], ["O", 0.2147, 0.8009, 0.7629], ["O", 0.1915, 0.6612, 0.6064], ["O", 0.4283, 0.7549, 0.831], ["O", 0.0142, 0.0071, 0.4815], ["O", 0.3432, 0.1691, 0.6906], ["O", 0.875, 0.8672, 0.4454], ["O", 0.9092, 0.7165, 0.7384], ["O", 0.5153, 0.4852, 0.8832], ["Y", 0.1767, 0.4141, 0.8136], ["Y", 0.6211, 0.6583, 0.5836], ["Y", 0.9293, 0.628, 0.8389], ["O", 0.0207, 0.429, 0.5711], ["Y", 0.3122, 0.1447, 0.6244], ["O", 0.0221, 0.2847, 0.9442], ["O", 0.9167, 0.2102, 0.6478], ["Y", 0.9808, 0.0359, 0.6722], ["O", 0.5423, 0.7603, 0.9582], ["O", 0.7275, 0.2413, 0.7258], ["O", 0.6941, 0.8188, 0.7097], ["O", 0.2871, 0.2936, 0.7761], ["Y", 0.7659, 0.958, 0.8493], ["Y", 0.2182, 0.7076, 0.5355], ["O", 0.7537, 0.6932, 0.4763], ["O", 0.8092, 0.6558, 0.5599], ["O", 0.9189, 0.4571, 0.8814], ["O", 0.73, 0.5615, 0.8231], ["Y", 0.2481, 0.3323, 0.7109], ["Y", 0.1635, 0.0738, 0.5255], ["Y", 0.5404, 0.2171, 0.6886], ["Y", 0.0329, 0.8674, 0.7542], ["Y", 0.3076, 0.5206, 0.6392], ["Y", 0.5811, 0.131, 0.9026], ["Y", 0.6976, 0.0124, 0.7345], ["O", 0.7757, 0.3047, 0.4753], ["O", 0.9694, 0.766, 0.9522], ["O", 0.6394, 0.4753, 0.5458], ["Y", 0.1199, 0.3689, 0.517], ["O", 0.2316, 0.2203, 0.5622], ["O", 0.3014, 0.5677, 0.8008], ["O", 0.6487, 0.1167, 0.4478], ["O", 0.4521, 0.4806, 0.5935], ["Y", 0.4931, 0.5616, 0.8204], ["O", 0.2758, 0.8019, 0.4785], ["O", 0.3309, 0.0334, 0.8018], ["O", 0.0156, 0.8139, 0.8198], ["O", 0.449, 0.6904, 0.5394], ["O", 0.1223, 0.6325, 0.4457], ["Y", 0.8704, 0.8103, 0.5202], ["Y", 0.72, 0.6965, 0.7634], ["Y", 0.6965, 0.0232, 0.6064], ["O", 0.089, 0.2168, 0.8294], ["O", 0.8306, 0.7801, 0.8769], ["Y", 0.2288, 0.0932, 0.8537], ["O", 0.9318, 0.0381, 0.8763], ["Y", 0.7111, 0.4604, 0.8909], ["O", 0.4826, 0.2654, 0.9537], ["O", 0.1134, 0.6156, 0.9861], ["O", 0.516, 0.102, 0.7486], ["O", 0.9735, 0.4719, 0.4761], ["Y", 0.1864, 0.8607, 0.6279], ["O", 0.2696, 0.9152, 0.5593], ["O", 0.0056, 0.1925, 0.5384], ["O", 0.8931, 0.0221, 0.7397], ["O", 0.2066, 0.4102, 0.8787], ["O", 0.7251, 0.266, 0.8943], ["O", 0.569, 0.5143, 0.4669], ["Y", 0.9219, 0.2383, 0.8744], ["O", 0.5551, 0.374, 0.8003], ["Y", 0.7295, 0.7867, 0.9363], ["O", 0.1985, 0.9134, 0.8744], ["Y", 0.4584, 0.2077, 0.8028], ["O", 0.016, 0.3411, 0.726], ["Y", 0.0168, 0.5487, 0.7248], ["O", 0.2647, 0.4589, 0.9578], ["O", 0.121, 0.0567, 0.6217], ["Y", 0.452, 0.8828, 0.5377], ["Y", 0.5804, 0.5323, 0.6903], ["O", 0.2035, 0.218, 0.4755], ["O", 0.0947, 0.6565, 0.8783], ["O", 0.7342, 0.5689, 0.9482], ["O", 0.6901, 0.8765, 0.7919], ["Y", 0.9947, 0.1836, 0.7685], ["Y", 0.0175, 0.8619, 0.8922], ["O", 0.487, 0.977, 0.4806], ["Y", 0.3437, 0.6704, 0.738], ["O", 0.0467, 0.8424, 0.677], ["Y", 0.8361, 0.353, 0.6837], ["O", 0.7817, 0.9656, 0.542], ["O", 0.1207, 0.0551, 0.732], ["Y", 0.7616, 0.5015, 0.4969], ["O", 0.8407, 0.9318, 0.639], ["O", 0.5026, 0.1804, 0.6169], ["O", 0.3551, 0.9017, 0.9833], ["O", 0.7302, 0.1978, 0.5708], ["O", 0.6614, 0.3741, 0.6539], ["O", 0.208, 0.5383, 0.7065], ["Y", 0.8276, 0.143, 0.5186], ["O", 0.8497, 0.242, 0.8106], ["Y", 0.4397, 0.5013, 0.5248], ["Y", 0.056, 0.2563, 0.6043], ["Y", 0.7361, 0.3757, 0.7812], ["O", 0.3918, 0.2, 0.8734]]}, "structure_after_r2scan": {"lattice_angstrom": [[11.106, 0.0, 0.0], [0.0, 11.106, 0.0], [0.0, 0.0, 32.261]], "sites_fractional": [["Si", 0.9768, 0.9649, 0.4327], ["Ge", 0.2712, 0.2668, 0.4293], ["Si", 0.0262, 0.5271, 0.4334], ["Ge", 0.2359, 0.7414, 0.4305], ["Si", 0.5371, 0.0204, 0.436], ["Ge", 0.7338, 0.2405, 0.4268], ["Si", 0.4876, 0.4662, 0.4279], ["Ge", 0.7634, 0.7531, 0.4239], ["Si", 0.1268, 0.3821, 0.3897], ["Ge", 0.3897, 0.1201, 0.391], ["Si", 0.1202, 0.8741, 0.3876], ["Ge", 0.3819, 0.6223, 0.3904], ["Si", 0.6169, 0.3673, 0.3827], ["Ge", 0.8864, 0.1229, 0.3903], ["Si", 0.6189, 0.8759, 0.3888], ["Ge", 0.8862, 0.6169, 0.3852], ["Si", 0.0061, 0.2522, 0.3463], ["Ge", 0.2493, 0.0021, 0.3463], ["Si", 0.004, 0.7496, 0.3431], ["Ge", 0.2496, 0.5035, 0.3448], ["Si", 0.4975, 0.2429, 0.3423], ["Ge", 0.749, 0.0013, 0.3457], ["Si", 0.5013, 0.7492, 0.3454], ["Ge", 0.7471, 0.4982, 0.3437], ["Si", 0.1223, 0.125, 0.3012], ["Ge", 0.3778, 0.375, 0.3012], ["Si", 0.1223, 0.625, 0.3012], ["Ge", 0.3778, 0.875, 0.3012], ["Si", 0.6223, 0.125, 0.3012], ["Ge", 0.8778, 0.375, 0.3012], ["Si", 0.6223, 0.625, 0.3012], ["Ge", 0.8778, 0.875, 0.3012], ["Si", 0.0027, 0.0, 0.2582], ["Ge", 0.2472, 0.25, 0.2582], ["Si", 0.0027, 0.5, 0.2582], ["Ge", 0.2472, 0.75, 0.2582], ["Si", 0.5027, 0.0, 0.2582], ["Ge", 0.7472, 0.25, 0.2582], ["Si", 0.5027, 0.5, 0.2582], ["Ge", 0.7472, 0.75, 0.2582], ["Si", 0.1223, 0.375, 0.2152], ["Ge", 0.3778, 0.125, 0.2152], ["Si", 0.1223, 0.875, 0.2152], ["Ge", 0.3778, 0.625, 0.2152], ["Si", 0.6223, 0.375, 0.2152], ["Ge", 0.8778, 0.125, 0.2152], ["Si", 0.6223, 0.875, 0.2152], ["Ge", 0.8778, 0.625, 0.2152], ["Si", 0.0027, 0.25, 0.1721], ["Ge", 0.2472, 0.0, 0.1721], ["Si", 0.0027, 0.75, 0.1721], ["Ge", 0.2472, 0.5, 0.1721], ["Si", 0.5027, 0.25, 0.1721], ["Ge", 0.7472, 0.0, 0.1721], ["Si", 0.5027, 0.75, 0.1721], ["Ge", 0.7472, 0.5, 0.1721], ["Si", 0.1223, 0.125, 0.1291], ["Ge", 0.3778, 0.375, 0.1291], ["Si", 0.1223, 0.625, 0.1291], ["Ge", 0.3778, 0.875, 0.1291], ["Si", 0.6223, 0.125, 0.1291], ["Ge", 0.8778, 0.375, 0.1291], ["Si", 0.6223, 0.625, 0.1291], ["Ge", 0.8778, 0.875, 0.1291], ["Si", 0.9991, 0.0015, 0.0846], ["Ge", 0.2474, 0.2526, 0.0866], ["Si", 0.9999, 0.497, 0.085], ["Ge", 0.2456, 0.7489, 0.0858], ["Si", 0.4969, 0.0062, 0.0897], ["Ge", 0.754, 0.251, 0.0839], ["Si", 0.4999, 0.5046, 0.0832], ["Ge", 0.74, 0.7534, 0.0856], ["Si", 0.1202, 0.3667, 0.0419], ["Ge", 0.3857, 0.134, 0.0449], ["Si", 0.1122, 0.866, 0.0422], ["Ge", 0.3812, 0.6401, 0.0391], ["Si", 0.6183, 0.3687, 0.0397], ["Ge", 0.8935, 0.136, 0.038], ["Si", 0.6057, 0.883, 0.047], ["Ge", 0.8792, 0.6328, 0.042], ["Si", 0.0533, 0.221, 0.9897], ["Ge", 0.2503, 0.0001, 0.0104], ["Si", 0.0171, 0.725, 0.9942], ["Ge", 0.2325, 0.5137, 0.0044], ["Si", 0.5296, 0.2174, 0.9963], ["Ge", 0.7359, 0.0121, 0.0097], ["Si", 0.4668, 0.8034, 0.9972], ["Ge", 0.743, 0.5088, 0.0015], ["O", 0.4096, 0.6405, 0.669], ["O", 0.5777, 0.0558, 0.8339], ["O", 0.3843, 0.3772, 0.4495], ["O", 0.5262, 0.5945, 0.7513], ["Y", 0.075, 0.4855, 0.9176], ["O", 0.6025, 0.0108, 0.669], ["O", 0.6522, 0.9426, 0.903], ["O", 0.234, 0.5018, 0.5181], ["O", 0.7517, 0.4892, 0.7251], ["O", 0.6536, 0.6507, 0.6419], ["O", 0.8039, 0.9174, 0.9749], ["Y", 0.83, 0.7387, 0.6691], ["Y", 0.3025, 0.9911, 0.7259], ["O", 0.4336, 0.8384, 0.7324], ["Y", 0.9807, 0.5886, 0.5927], ["O", 0.5578, 0.8549, 0.5879], ["Y", 0.5074, 0.8233, 0.6665], ["Y", 0.5864, 0.3176, 0.5908], ["O", 0.9213, 0.5494, 0.6559], ["Y", 0.3651, 0.3601, 0.9072], ["O", 0.4185, 0.3856, 0.6883], ["Y", 0.2134, 0.7333, 0.8281], ["O", 0.0142, 0.5099, 0.7901], ["O", 0.3239, 0.9195, 0.6553], ["Y", 0.4809, 0.8952, 0.7989], ["O", 0.1527, 0.1116, 0.9818], ["O", 0.6292, 0.1158, 0.9826], ["O", 0.0317, 0.7517, 0.5498], ["O", 0.1955, 0.3121, 0.6403], ["O", 0.2009, 0.7798, 0.7599], ["O", 0.1824, 0.643, 0.6034], ["O", 0.4169, 0.7372, 0.8277], ["O", 0.0137, 0.9961, 0.4796], ["O", 0.3329, 0.1515, 0.6882], ["O", 0.8699, 0.8663, 0.4429], ["O", 0.8962, 0.6997, 0.7357], ["O", 0.5055, 0.4676, 0.8812], ["Y", 0.1637, 0.3968, 0.8113], ["Y", 0.6197, 0.6578, 0.5788], ["Y", 0.9177, 0.6124, 0.8365], ["O", 0.0118, 0.4158, 0.57], ["Y", 0.3017, 0.1254, 0.6219], ["O", 0.0133, 0.286, 0.9475], ["O", 0.9031, 0.1928, 0.6453], ["Y", 0.9662, 0.0176, 0.669], ["O", 0.5459, 0.7487, 0.9612], ["O", 0.7152, 0.2258, 0.7231], ["O", 0.6781, 0.7964, 0.7069], ["O", 0.276, 0.2756, 0.7747], ["Y", 0.7522, 0.943, 0.846], ["Y", 0.2088, 0.6905, 0.5333], ["O", 0.7496, 0.6902, 0.4742], ["O", 0.8072, 0.643, 0.5547], ["O", 0.9075, 0.4437, 0.8799], ["O", 0.7195, 0.5428, 0.821], ["Y", 0.2375, 0.3141, 0.7089], ["Y", 0.1576, 0.0622, 0.5236], ["Y", 0.5294, 0.1996, 0.6859], ["Y", 0.0205, 0.8499, 0.751], ["Y", 0.294, 0.4987, 0.6362], ["Y", 0.5699, 0.1187, 0.8993], ["Y", 0.6845, 0.9908, 0.7308], ["O", 0.7701, 0.3029, 0.4758], ["O", 0.9626, 0.7607, 0.9503], ["O", 0.6276, 0.4716, 0.5464], ["Y", 0.1057, 0.3564, 0.5149], ["O", 0.2196, 0.205, 0.5617], ["O", 0.2892, 0.5492, 0.7992], ["O", 0.6489, 0.1122, 0.4476], ["O", 0.4239, 0.4403, 0.589], ["Y", 0.4808, 0.5437, 0.8179], ["O", 0.2773, 0.7981, 0.4791], ["O", 0.3202, 0.0156, 0.7983], ["O", 0.0028, 0.7968, 0.8169], ["O", 0.4335, 0.6741, 0.5396], ["O", 0.1162, 0.6367, 0.4477], ["Y", 0.8714, 0.804, 0.5176], ["Y", 0.7075, 0.6774, 0.7607], ["Y", 0.6819, 0.0112, 0.6037], ["O", 0.0752, 0.201, 0.8262], ["O", 0.8178, 0.7659, 0.8747], ["Y", 0.2182, 0.0789, 0.8493], ["O", 0.9181, 0.0237, 0.8725], ["Y", 0.7011, 0.4455, 0.8881], ["O", 0.4736, 0.2543, 0.9523], ["O", 0.1078, 0.6104, 0.9843], ["O", 0.5066, 0.083, 0.7463], ["O", 0.9674, 0.4717, 0.4753], ["Y", 0.1726, 0.8446, 0.6239], ["O", 0.2619, 0.9071, 0.558], ["O", 0.9957, 0.1816, 0.5358], ["O", 0.8794, 0.0033, 0.7367], ["O", 0.1932, 0.3912, 0.8769], ["O", 0.7141, 0.2532, 0.8912], ["O", 0.5656, 0.5105, 0.467], ["Y", 0.9105, 0.2233, 0.8702], ["O", 0.5444, 0.3562, 0.7985], ["Y", 0.7254, 0.7879, 0.9351], ["O", 0.1871, 0.8995, 0.8698], ["Y", 0.4482, 0.19, 0.7998], ["O", 0.0011, 0.3248, 0.7242], ["Y", 0.0049, 0.5316, 0.7223], ["O", 0.2591, 0.4549, 0.955], ["O", 0.108, 0.04, 0.6198], ["Y", 0.4372, 0.8681, 0.5325], ["Y", 0.568, 0.516, 0.687], ["O", 0.2024, 0.2114, 0.4747], ["O", 0.0835, 0.6427, 0.876], ["O", 0.7303, 0.5459, 0.9499], ["O", 0.6776, 0.8586, 0.789], ["Y", 0.9806, 0.1655, 0.7649], ["Y", 0.0074, 0.8482, 0.8876], ["O", 0.4822, 0.9745, 0.4786], ["Y", 0.3316, 0.6504, 0.735], ["O", 0.0327, 0.8245, 0.6733], ["Y", 0.8234, 0.3373, 0.6804], ["O", 0.7778, 0.9539, 0.54], ["O", 0.1076, 0.0371, 0.7299], ["Y", 0.7548, 0.5003, 0.4979], ["O", 0.8233, 0.9147, 0.6373], ["O", 0.4938, 0.1611, 0.615], ["O", 0.3595, 0.899, 0.9835], ["O", 0.7152, 0.1843, 0.5677], ["O", 0.6478, 0.357, 0.6512], ["O", 0.1958, 0.5185, 0.7047], ["Y", 0.8163, 0.1324, 0.5165], ["O", 0.837, 0.2264, 0.8079], ["Y", 0.4281, 0.4854, 0.5232], ["Y", 0.0453, 0.2399, 0.6022], ["Y", 0.7233, 0.3586, 0.7778], ["O", 0.3813, 0.1839, 0.871]]}, "definitions": "The barrier for holes is the channel's valence edge less the insulator's, and that for electrons is the insulator's conduction edge less the channel's. By our own rule, the glass's valence edge passes over one filled level for every 20 anions, which in oxides usually puts it 0.2 to 0.7 eV under the highest, and with nitrogen can put it further. Its conduction edge passes over up to as many empty levels that are spread over fewer than ten atoms.", "run_times": ["r²SCAN and HSE06 on the channel's crystal in our DFT code (8 atoms): 40 s on 16 vCPUs (AMD EPYC).", "melt, quench and vibrations of the glass with PET-MAD, 6 runs (100 atoms): 794 to 1,457 s each on 4 vCPUs (AMD EPYC, Intel Xeon).", "r²SCAN relaxation of the glass in our DFT code, 6 runs (100 atoms): 71 to 793 s each on 16 vCPUs (AMD EPYC, Intel Xeon).", "levels of the glass in our DFT code, once with HSE06 and twice with dielectric-dependent PBE0, 6 runs (100 atoms): 268 to 374 s each on 16 vCPUs (AMD EPYC, Intel Xeon).", "melt and quench of the insulator on the channel with PET-MAD, 10 runs (219 atoms): 549 to 1,257 s each on 16 vCPUs (AMD EPYC, Intel Xeon).", "r²SCAN relaxation of the stack in our DFT code, 10 runs (219 atoms): 141 to 454 s each on 16 vCPUs (AMD EPYC, Intel Xeon)."]}